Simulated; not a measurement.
{"formula": "Zr5Si2Te", "space_group": "I4/mcm", "property": "electric field gradients and quadrupole couplings", "method": {"name": "r²SCAN", "program": "dft", "known_error": "In our tests on 74 crystals, 83 quadrupole couplings of various elements lay typically 10% from the measured ones, and within 25% four times in five, though small ones can be far off."}, "notes": ["The gradients are for atoms at rest. Vzz is the tensor's principal value of largest size. A coupling is the size of eQVzz/h, for the isotope's tabulated quadrupole moment Q (Stone, IAEA, INDC(NDS)-0833, 2021). A site's number counts its element's sites in the structure's order.", "Spin–orbit coupling is left out, which can move the gradients at and beside Te. In our tests it moved some heavy elements' by next to nothing, and Bi's in Bi₂Se₃ by over half."], "caution": "Some of these results are doubtful; see the notes after them.", "structure": {"cell": {"a": 7.035, "c": 12.981}, "sites": [["Zr", "4c", 0, 0, 0], ["Zr", "16l", 0.1649, 0.6649, 0.141], ["Si", "8h", 0.3712, 0.8712, 0], ["Te", "4a", 0, 0, 0.25]], "relaxed_in": "r²SCAN", "starting_structure": "a guess, made by putting other elements into another crystal's structure, and relaxing or resizing it with learned potentials"}, "values": {"sites": {"Zr1": {"Vzz_1e21_V_per_m2": 12.5, "asymmetry": 0.0, "Vzz_axis": "along c", "isotope": "91Zr", "quadrupole_coupling_size_MHz": 53.2, "highest_NQR_line_MHz": 16.0}, "Zr2": {"Vzz_1e21_V_per_m2": 3.61, "asymmetry": 0.42, "Vzz_axis": "at right angles to c", "isotope": "91Zr", "quadrupole_coupling_size_MHz": 15.4, "highest_NQR_line_MHz": 4.46}, "Si": {"Vzz_1e21_V_per_m2": 2.89, "asymmetry": 0.34}, "Te": {"Vzz_1e21_V_per_m2": 9.23, "asymmetry": 0.0}}}, "ground_state": {"method": "r²SCAN", "program": "dft", "energy_above_hull_meV_per_atom": 0, "magnetic_order": "none"}, "notes_on_the_results": {"notes": ["At Si and Te, a coarser mesh of k-points may change the gradient by up to a quarter, or by 0.04 × 10²¹ V/m² where it is small."]}, "run_times": {"this_property": ["r²SCAN single point with electric field gradients (16 atoms, 600 k-points): 10 s on 16 vCPUs (AMD EPYC).", "r²SCAN single point with electric field gradients (16 atoms, 288 k-points): 20 s on 4 vCPUs (AMD EPYC).", "Together these used 4.0 vCPU-minutes."]}}